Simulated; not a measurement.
{"formula": "CeOsGe3", "space_group": "I4mm", "property": "relaxed structure and formation energy", "method": {"name": "r²SCAN", "program": "dft", "known_error": "On alloys and other crystals with few anions or none in our tests, it missed measured formation enthalpies by 0.05 eV per atom and volumes by 1.5% on average. Its competing phases and elements may have used any of our builds. Put on one zero, their energies agreed within 0.13 meV per atom in nine of ten, but about one magnetic run in fifty ended in another state."}, "notes": ["A learned potential took the relaxation's first steps, and DFT finished it. No distortion of lower symmetry was looked for, except any that an order of spins or orbitals brings, so the crystal may be unstable against one.", "The values with spin–orbit coupling rest on a further run, with no atom moved and the spins started along c. All the others leave it out.", "The hull is built from a list of measured and predicted phases of these elements, in the same method. Most of those were relaxed by a learned potential and then loosely by DFT, which in a few left the potential's cell as it was.", "In our tests the cohesive energies of 22 transition metals missed by 0.4 eV per atom on average, and a compound carries its elements' errors in proportion.", "The states at the Fermi level are averaged over about 0.1 eV.", "A label such as Ge1 counts that element's sites, in the structure's order.", "The formation energy is relative to fcc Ce, hcp Os and diamond Ge.", "Our list of phases has no other structure of this formula, so none was compared.", "r²SCAN leaves the 4f electron of trivalent Ce at the Fermi level, which can make an insulator a metal. A partly filled 4f shell has several states in r²SCAN, and a calculation can end in one that is up to 0.1 eV per atom above the lowest.", "r²SCAN can give a metal moments that are too large, or that the real one lacks, and can choose the wrong order.", "The moment on Ce is the spin alone, without the orbital moment, which opposes the spin and is usually larger."], "values": {"formation_energy_eV_per_atom": -0.52, "energy_above_hull_meV_per_atom": 0, "cohesive_energy_eV_per_atom": 5.27, "band_gap_eV": 0.0, "states_at_fermi_level_per_eV_per_atom": 0.56, "unenhanced_sommerfeld_coefficient_mJ_per_K2_per_mol_of_atoms": 1.32, "density_g_per_cm3": 9.22, "volume_Å3_per_atom": 19.75, "magnetic_order": "antiferromagnetic", "kind_of_order_is_decided_in_this_method": true, "net_moment_μB_per_formula_unit": 0.0, "formation_energy_with_spin_orbit_eV_per_atom": -0.515, "band_gap_with_spin_orbit_eV": 0.0, "states_at_fermi_level_with_spin_orbit_per_eV_per_atom": 0.58, "dimensions_of_bonding": 3, "is_polar": true, "nearest_neighbours_Å": {"Os–Ge": 2.36, "Ce–Ge": 3.2}, "neighbours": {"Ce": "12 Ge (4 at 3.20, 4 at 3.25 and 4 at 3.47 Å) and 5 Os (1 at 3.43 and 4 at 3.53 Å)", "Os": "5 Ge (1 at 2.36 and 4 at 2.44 Å) and 5 Ce (1 at 3.43 and 4 at 3.53 Å)", "Ge1": "1 Os at 2.36 Å, 4 Ge at 2.77 Å and 4 Ce at 3.20 Å", "Ge2": "2 Os at 2.44 Å (130° apart), 2 Ge at 2.77 Å and 4 Ce (2 at 3.25 and 2 at 3.47 Å) [4 more Ge at 3.12 Å]"}, "lowest_mixture_of_other_formulas": [{"formula": "Ce3Os2Ge7", "space_group": "Cmmm", "share_of_atoms": 0.48, "formation_energy_eV_per_atom": -0.574, "structure_is_from": "Alexandria"}, {"formula": "Ce2Os3Ge5", "space_group": "Ibam", "share_of_atoms": 0.4, "formation_energy_eV_per_atom": -0.501, "structure_is_from": "Alexandria"}, {"formula": "Ge", "share_of_atoms": 0.12}], "energy_above_that_mixture_meV_per_atom": -44}, "structure": {"cell": {"a": 4.41, "c": 10.154}, "sites": [["Ce", "2a", 0, 0, 0], ["Os", "2a", 0, 0, 0.3376], ["Ge", "2a", 0, 0, 0.5703], ["Ge", "4b", 0, 0.5, 0.2356]], "relaxed_in": "r²SCAN", "before_relaxation": {"source": "a calculated one, made by putting other elements into a structure from the Materials Project or the Crystallography Open Database and relaxing it with the learned potential PET-OMat", "space_group": "I4mm", "cell": {"a": 4.401, "c": 10.248}, "sites": [["Ce", "2a", 0, 0, 0], ["Os", "2a", 0, 0, 0.3354], ["Ge", "2a", 0, 0, 0.5664], ["Ge", "4b", 0, 0.5, 0.2319]]}}, "notes_on_the_results": {"notes": ["The relaxed crystal is itself among the listed phases, one built by analogy with a form of LaOsGe₃."]}, "run_times": {"relaxation_and_ground_state": ["The learned potential PET-MAD, first guess at the structure, which DFT may not use (5 atoms): 15 s on 4 vCPUs (AMD EPYC).", "r²SCAN single point, 10 runs: from 9 s (5 atoms, 400 k-points, light settings) to 50 s (5 atoms, 1,024 k-points, spin-polarised) on 4 vCPUs (Intel Xeon), summing to 3.7 min.", "r²SCAN single point, 3 runs (10 atoms, spin-polarised): from 17 s to 88 s (both of those: 512 k-points) on 16 vCPUs (Intel Xeon), summing to 2.2 min.", "r²SCAN relaxation (5 atoms, 400 k-points, spin-polarised, 6 steps): 50 s on 4 vCPUs (Intel Xeon).", "r²SCAN relaxation, 3 runs (spin-polarised, 4 steps): from 17 s (5 atoms, 864 k-points) to 81 s (10 atoms, 512 k-points) on 16 vCPUs (Intel Xeon), summing to 2.7 min.", "r²SCAN single point with band energies (10 atoms, 512 k-points, bands at 314 k-points, spin-polarised): 1.7 min on 16 vCPUs (Intel Xeon).", "r²SCAN single point with density of states (10 atoms, 98 k-points, 784-point k-mesh for the density of states, spin-polarised): 38 s on 16 vCPUs (Intel Xeon).", "r²SCAN+SOC single point with density of states (10 atoms, 98 k-points, 784-point k-mesh for the density of states): 1.8 min on 16 vCPUs (Intel Xeon).", "Together these used 2.7 vCPU-hours."]}}